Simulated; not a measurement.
{"formula": "Ca3Ag8In", "space_group": "R3m", "property": "Bader charges", "method": {"name": "r²SCAN, with Bader's analysis of the density", "program": "our DFT code", "known_error": "In our tests on over 100 crystals, our DFT code's and VASP's mean charges of an element differed by 0.01 e in the median, and by about 0.3 e at most, in perchlorates, where our DFT code's match a calculation with all the electrons."}, "notes": ["Sites are numbered by element in the order of the structure's list, and are given only where an element's atoms differ by 0.05 e or more.", "A Bader charge is not an oxidation state: in a salt it's usually smaller, and in an alloy it also counts how the atoms share the space.", "Our own script averages the atoms' charges, and gives any maximum of the density on a bond between two like atoms of a non-metal or metalloid to those atoms.", "Electrons between the atoms, as in an electride, count as an atom's unless the density has a maximum there."], "values": {"mean_charges_e": {"Ca": 1.37, "Ag": -0.49, "In": -0.17}, "charges_of_unlike_sites_e": {"Ag1": -0.35, "Ag2": -0.61, "Ag3": -0.52, "Ag4": -0.47}, "mean_basin_volumes_Å3": {"Ca": 14.9, "Ag": 22.9, "In": 27.0}}, "structure": {"cell": {"a": 5.622, "c": 27.959}, "sites": [["Ca", "3a", 0, 0, 0], ["Ca", "3a", 0, 0, 0.1294], ["Ca", "3a", 0, 0, 0.5152], ["Ag", "3a", 0, 0, 0.3189], ["Ag", "3a", 0, 0, 0.8191], ["Ag", "9b", 0.1664, 0.8336, 0.4024], ["Ag", "9b", 0.1678, 0.8322, 0.9021], ["In", "3a", 0, 0, 0.6353]], "relaxed_in": "r²SCAN", "starting_structure": "a calculated one from the Alexandria database"}, "ground_state": {"method": "r²SCAN", "program": "our DFT code", "energy_above_hull_meV_per_atom": 38, "magnetic_order": "none"}, "run_times": {"this_property": ["Our DFT code, r²SCAN single point with Bader charges (12 atoms, 392 k-points): 93 s on 4 vCPUs (Intel Xeon)."]}}